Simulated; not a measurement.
{"formula": "NbPt8", "space_group": "I4/mmm", "property": "orbital make-up of the electronic states", "method": {"name": "r²SCAN, with Löwdin's projections of the states", "program": "our DFT code", "known_error": "In our tests on 61 crystals, our DFT code and VASP agreed within 0.05 eV on a centre and 1 point on a share nine times in ten, but another choice of orbitals often changes a share by 10 to 60% of itself, and typically moves a centre by 0.1 eV, or by 0.3 for an early metal's d and 0.7 for a metal's p."}, "notes": ["Our DFT code projects the states on free atoms' orbitals, made orthogonal by Löwdin's method, and our own script averages over energy, so counts and shares are approximate.", "A shell's centre is the mean energy of the middle 80% of its filled states, over all its element's atoms, and its marks are the means around their 10% and 90% points. Its count includes its share of the bonds, so a formally empty shell has one too.", "Energies are from the Fermi level, and states are counted down to −12 eV, or −17 for Nb 4d. A shell may have gaps between its marks, so its centre is a mean and needn't be a level. Weight in a distant band can pull a mark far out, and the centre too.", "Densities of states are of both spins, and are converged to about 5%, except beside narrow peaks and in dips. Those at the Fermi level are averaged over about 0.1 eV, so beside a steep edge they take in its tail.", "The rest of the states lies in shells that aren't named, such as most elements' outer s, or in no orbital, as between the atoms. Most metals' empty p shells aren't projected on, so their neighbours' counts and shares take in part of that weight.", "These states are calculated without spin–orbit coupling, which would split Pt 5d."], "structure": {"cell": {"a": 8.403, "c": 3.932}, "sites": [["Nb", "2a", 0, 0, 0], ["Pt", "8h", 0.3375, 0.3375, 0], ["Pt", "8i", 0.3299, 0, 0]], "relaxed_in": "r²SCAN", "starting_structure": "a calculated one, made by putting other elements into a structure from the Materials Project or the Crystallography Open Database and relaxing it with the learned potential PET-OMat"}, "values": {"filled_shells": {"Nb 4d": {"electrons_per_atom": 4.0, "centre_eV": -3.97, "lower_mark_eV": -6.7, "upper_mark_eV": -1.3}, "Pt 5d": {"electrons_per_atom": 8.9, "centre_eV": -3.59, "lower_mark_eV": -6.2, "upper_mark_eV": -1.0}}, "states_at_the_fermi_level_per_eV_per_atom": 0.87, "mean_states_per_eV_per_atom_in_ranges_from_the_fermi_level": {"−1.5 to 0 eV": 0.99, "−0.3 to 0 eV": 0.97, "0 to 0.3 eV": 0.71, "0 to 1.5 eV": 0.64}, "shares_at_the_fermi_level_percent": {"Pt 5d": 89, "Nb 4d": 4, "the rest": 7}, "states_at_the_fermi_level_per_eV_per_atom_of_its_element": {"Nb 4d": 0.28, "Pt 5d": 0.87}}, "ground_state": {"method": "r²SCAN", "program": "our DFT code", "energy_above_hull_meV_per_atom": 0, "magnetic_order": "none"}, "notes_on_the_results": {"notes": ["Within 1.5 eV of the Fermi level the density of states, per eV and atom and averaged over about 0.1 eV, is highest (1.48) at −1.30 eV. Within 1.5 eV of the Fermi level it is lowest (0.30) at +0.80 eV."]}, "run_times": {"this_property": ["Our DFT code, r²SCAN single point with density of states (9 atoms, 10×10×10 k-mesh, 18×18×18 k-mesh for the density of states): 38 s on 16 vCPUs (AMD EPYC)."]}}